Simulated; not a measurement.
{"formula": "Sr(NO3)2", "space_group": "Pa-3", "property": "the elastic constants, and the bulk, shear and Young's moduli", "method": {"name": "small strains, starting from the crystal as relaxed in revPBE", "program": "our DFT code", "run_in": "revPBE", "as_run": ["Our DFT code strained the relaxed crystal, in revPBE."], "in_general": "The cell is strained slightly along each independent direction, its atoms are relaxed, and the elastic constants are read from the stresses, in the ground state's own method and magnetic order. The moduli are Hill's means for a dense polycrystal at 0 K. They say how a perfect crystal gives at first, and nothing of when it yields or breaks. Our DFT code, VASP or ABINIT gives the forces and stresses, and our own scripts fit the constants to them. Outside our DFT code they also relax the atoms, and they correct VASP's stress for its cutoff."}, "notes": ["Our DFT code strained the relaxed crystal, in revPBE."], "values": {"bulk_modulus_in_GPa": 18, "shear_modulus_in_GPa": 7, "Young's_modulus_in_GPa": 19}, "structure": {"cell": {"a": 8.128}, "sites": [["Sr", "4a", 0, 0, 0], ["N", "8c", 0.3422, 0.3422, 0.3422], ["O", "24d", 0.0314, 0.7323, 0.7898]], "relaxed_in": "revPBE", "starting_structure": "a measured one from the Crystallography Open Database"}, "notes_on_the_results": {"notes": ["Elastic constants in GPa (atoms relaxed under strains of about 1%): C₁₁ = 25.6, C₁₂ = 14.7, C₄₄ = 8.4.", "A polycrystal, by Hill's mean: bulk modulus 18.3 GPa, shear modulus 7.0 GPa, Young's modulus 18.7 GPa, Poisson's ratio 0.33."]}, "run_times": {"this_calculation": ["Our DFT code, revPBE relaxation in a fixed cell for the elastic constants, 3 runs (36 atoms, 32 k-points): from 8 s (4 steps) to 36 s (7 steps) on 16 vCPUs (AMD EPYC), summing to 72 s."]}}